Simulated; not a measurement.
{"formula": "Cs2Hg6S7", "space_group": "P4_2nm", "property": "an insulator's quasiparticle gap, as photoemission measures it", "method": {"name": "G₀W₀, starting from the crystal as relaxed in r²SCAN+rVV10", "program": "dft", "settings": {"start": "HSE06"}, "as_run": ["G₀W₀ from HSE06, by the DFT code, on the structure that r²SCAN+rVV10 relaxed in the DFT code, with the screening's full dependence on frequency and without spin–orbit coupling or phonons."], "by_quantity": ["band gap, least direct gap: G₀W₀ from HSE06"], "in_general": "One step of many-body perturbation theory corrects a starting functional's band edges for screened exchange and correlation. Excitons, phonons and spin–orbit coupling, which usually lower absorption edges, are left out. Started from r²SCAN it averaged 0.1 eV above 24 simple solids' measured gaps, and started from HSE06 0.3, scattering by 0.2. From r²SCAN, shallow filled d levels left gaps too narrow, by 1.4 eV in CuCl and 0.5 in ZnO, probably partly because our basis is incomplete. The DFT code calculates the quasiparticle levels. Our own scripts extrapolate them in plane waves and k-points, interpolate the corrections onto the crystal's denser bands, and for heavy atoms may estimate spin–orbit coupling from its effect in r²SCAN."}, "notes": ["G₀W₀ from HSE06, by the DFT code, on the structure that r²SCAN+rVV10 relaxed in the DFT code, with the screening's full dependence on frequency and without spin–orbit coupling or phonons."], "values": {"band_gap_by_G₀W₀_from_HSE06_in_eV": 1.95, "least_direct_gap_by_G₀W₀_from_HSE06_in_eV": 1.95, "excess_of_the_least_direct_gap_over_the_band_gap_by_G₀W₀_from_HSE06_in_eV": 0}, "structure": {"cell": {"a": 14.006, "c": 4.173}, "sites": [["Cs", "4c", 0.1694, 0.1694, 0], ["Hg", "4c", 0.4014, 0.4014, 0.1083], ["Hg", "8d", 0.0749, 0.652, 0.0085], ["S", "2a", 0, 0, 0.284], ["S", "4c", 0.3163, 0.3163, 0.5061], ["S", "8d", 0.0205, 0.3062, 0.5077]], "relaxed_in": "r²SCAN+rVV10", "starting_structure": "a measured one from the Crystallography Open Database"}, "notes_on_the_results": {"notes": ["Band gap by G₀W₀: 1.95 eV, direct, at Γ.", "In HSE06, G₀W₀'s two edge states lie 1.53 eV apart. With bare exact exchange in place of HSE06's exchange and correlation they would lie 6.8 eV apart, so screening takes back 4.8 eV. The quasiparticles' weights Z are 0.77 at the top and 0.80 at the bottom.", "Convergence: 10 k-points, with the screening and the empty bands cut off at 100 eV, give an unconverged 1.80 eV. Extrapolating the mesh, from 4 and 10 points, changes that by +0.03 eV. Extrapolating the basis, by runs with harder PAW files and cutoffs of up to 260 eV on a coarser mesh, from r²SCAN, and by a remainder that is fitted to higher cutoffs in small cells, changes it by +0.13 eV. The numerical error is about ±0.06 eV, mostly from the basis.", "Spin–orbit coupling changes r²SCAN's gap by under 0.02 eV."], "on_the_method": {"caveats": ["The numerical error is about ±0.06 eV, mostly from the basis."], "uncertainty_of_the_calculation": {"band gap": "0.06 eV"}}}, "run_times": {"this_calculation": ["G₀W₀@HSE06 quasiparticle energies with their ground state (30 atoms, 4 k-points, 2,039 bands, 100 eV screening cutoff): 6.6 min on 16 vCPUs (Intel Xeon).", "G₀W₀@HSE06 quasiparticle energies with their ground state (30 atoms, 10 k-points, 2,039 bands, 100 eV screening cutoff): 5.0 min on 60 vCPUs (AMD EPYC).", "G₀W₀@r²SCAN quasiparticle energies with their ground state, 2 runs (30 atoms, 2 k-points): 1.8 min (2,039 bands, 100 eV screening cutoff) and 2.5 min (2,180 bands, 105 eV screening cutoff) on 16 vCPUs.", "G₀W₀@r²SCAN quasiparticle energies with their ground state, 2 runs (30 atoms, 2 k-points): 4.9 min (4,120 bands, 165 eV screening cutoff) and 12 min (7,973 bands, 260 eV screening cutoff) on 60 vCPUs (AMD EPYC).", "r²SCAN+rVV10 single point with band energies (30 atoms, 32 k-points, bands at 4 k-points): 26 s on 16 vCPUs (Intel Xeon).", "r²SCAN single point (30 atoms, 12 k-points): 19 s on 4 vCPUs (AMD EPYC).", "r²SCAN single point (30 atoms, 81 k-points): 19 s on 16 vCPUs (AMD EPYC).", "r²SCAN single point with band energies (30 atoms, 32 k-points, bands at 45 k-points): 59 s on 16 vCPUs (AMD EPYC).", "r²SCAN single point with band energies, 2 runs (30 atoms, 32 k-points): 23 s (bands at 1 k-point) and 28 s (bands at 3 k-points) on 4 vCPUs (AMD EPYC).", "r²SCAN+SOC single point with band energies (30 atoms, 20 k-points, with a search for the band edges over many further k-points): 2.3 min on 16 vCPUs (AMD EPYC).", "Together these used 26 vCPU-hours."]}}